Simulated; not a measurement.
{"formula": "Sr2PbUS6", "space_group": "R3", "property": "orbital make-up of the electronic states", "method": {"name": "r²SCAN+rVV10, with Löwdin's projections of the states", "program": "our DFT code", "known_error": "In our tests on 61 crystals, our DFT code and VASP agreed within 0.05 eV on a centre and 1 point on a share nine times in ten, but another choice of orbitals often changes a share by 10 to 60% of itself, and typically moves a centre by 0.1 eV, or by 0.3 for an early metal's d and 0.7 for a metal's p."}, "notes": ["Our DFT code projects the states on free atoms' orbitals, made orthogonal by Löwdin's method, and our own script averages over energy, so counts and shares are approximate.", "A shell's centre is the mean energy of the middle 80% of its filled states, over all its element's atoms, and its marks are the means around their 10% and 90% points. Its count includes its share of the bonds, so a formally empty shell has one too.", "Energies are from the valence-band top, and states are counted down to −12 eV, or −17 for Pb 6s, Pb 6p, U 6d and S 3p. A shell may have gaps between its marks, so its centre is a mean and needn't be a level. Weight in a distant band can pull a mark far out, and the centre too.", "In reality the 5f states of U are much changed by spin–orbit coupling and by correlation, which are left out, so their figures are only a rough guide.", "The shares of the highest filled and the lowest empty state are means over any states that are degenerate with them. Those within 0.3 eV can differ, since a flatter band nearby can outweigh that state.", "The rest of the states lies in shells that aren't named, such as most elements' outer s, or in no orbital, as between the atoms. Most metals' empty p shells aren't projected on, so their neighbours' counts and shares take in part of that weight.", "The empty d shell of Sr is projected on for the shares, and not for the counts.", "The d shells of Sr and U are wide enough to take in part of the neighbours' states, so their weight in the filled states can be too high.", "These states are calculated without spin–orbit coupling, which would split Pb 6p.", "The remaining notes are on the crystal's structure and ground state.", "Without spin–orbit coupling, the gap in r²SCAN+rVV10 of a compound of Pb, Bi or Po can be far wider than the real one, as it is in PbTe and Bi₂Te₃.", "With spin–orbit coupling a gap in r²SCAN+rVV10 is usually too narrow, so it needn't be nearer the real one than the gap without."], "structure": {"cell": {"a": 7.243, "c": 18.287}, "sites": [["Sr", "3a", 0, 0, 0], ["Sr", "3a", 0, 0, 0.4883], ["Pb", "3a", 0, 0, 0.2115], ["U", "3a", 0, 0, 0.702], ["S", "9b", 0.0128, 0.3998, 0.4435], ["S", "9b", 0.0694, 0.6946, 0.2826]], "relaxed_in": "r²SCAN+rVV10", "starting_structure": "a calculated one from the Alexandria database"}, "values": {"filled_shells": {"Pb 6s": {"electrons_per_atom": 1.9, "centre_eV": -6.82, "lower_mark_eV": -10.2, "upper_mark_eV": -0.8}, "Pb 6p": {"electrons_per_atom": 1.6, "centre_eV": null, "lower_mark_eV": null, "upper_mark_eV": -1.9}, "U 6d": {"electrons_per_atom": 2.9, "centre_eV": null, "lower_mark_eV": null, "upper_mark_eV": -2.1}, "U 5f": {"electrons_per_atom": 2.8, "centre_eV": -1.59, "lower_mark_eV": -2.6, "upper_mark_eV": -0.7}, "S 3p": {"electrons_per_atom": 4.7, "centre_eV": -2.07, "lower_mark_eV": -3.5, "upper_mark_eV": -0.9}}, "shares_within_0.3_eV_of_the_valence_band_top_percent": {"S 3p": 65, "U 5f": 14, "Pb 6s": 13, "Sr 4d": 3, "U 6d": 1, "Pb 6p": 1, "the rest": 5}, "shares_within_0.3_eV_of_the_conduction_band_bottom_percent": {"U 5f": 97, "S 3p": 1, "Sr 4d": 1, "Pb 6p": 1, "the rest": 1}, "shares_of_the_highest_filled_state_percent": {"S 3p": 75, "Pb 6s": 14, "U 5f": 2, "Sr 4d": 1, "the rest": 7}, "shares_of_the_lowest_empty_state_percent": {"U 5f": 98, "Sr 4d": 1}}, "ground_state": {"method": "r²SCAN+rVV10", "program": "our DFT code", "energy_above_hull_meV_per_atom": 85, "magnetic_order": "none"}, "notes_on_the_results": {"notes": ["Part of Pb 6p lies far down, among the s bands, which pull its lower mark down to −11.8 eV, and can pull its centre too, which comes out at −4.48 eV, so neither is given as a value.", "Part of U 6d lies far down, among the s bands, which pull its lower mark down to −12.1 eV, and can pull its centre too, which comes out at −4.76 eV, so neither is given as a value."]}, "run_times": {"this_property": ["Our DFT code, r²SCAN+rVV10 single point with density of states, 2 runs (10 atoms, 5×5×5 k-mesh, 10×10×10 k-mesh for the density of states): 59 to 65 s each on 16 vCPUs (Intel Xeon).", "Of these, the runs added for the analysis of the shells (methods run: r²SCAN+rVV10) used 17 vCPU-minutes.", "Of these, the runs added for the analysis of the band edges (methods run: r²SCAN+rVV10) used 16 vCPU-minutes.", "A calculation may also rest on runs that weren't added for it."]}}